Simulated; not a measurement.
{"formula": "K4BaV6O18", "space_group": "R3c", "property": "electric field gradients and quadrupole couplings", "method": {"name": "r²SCAN", "program": "dft", "known_error": "In our tests on 74 crystals, 83 quadrupole couplings of various elements lay typically 10% from the measured ones, and within 25% four times in five, though small ones can be far off."}, "notes": ["The gradients are for atoms at rest. Vzz is the tensor's principal value of largest size. A coupling is the size of eQVzz/h, for the isotope's tabulated quadrupole moment Q (Stone, IAEA, INDC(NDS)-0833, 2021). A site's number counts its element's sites in the structure's order.", "The remaining notes are on the crystal's structure and ground state.", "In a chromate or an alkali metal's vanadate, the gap in r²SCAN can be too wide, as four were by 15 to 23% in our tests."], "caution": "Some of these results are doubtful; see the notes after them.", "values": {"sites": {"K1": {"Vzz_1e21_V_per_m2": -2.85, "asymmetry": 0.0, "isotope": "39K", "quadrupole_coupling_size_MHz": 4.15, "highest_NQR_line_MHz": 2.08}, "K2": {"Vzz_1e21_V_per_m2": -1.98, "asymmetry": 0.07, "isotope": "39K", "quadrupole_coupling_size_MHz": 2.89, "highest_NQR_line_MHz": 1.45}, "Ba": {"Vzz_1e21_V_per_m2": 9.09, "asymmetry": 0.0, "isotope": "137Ba", "quadrupole_coupling_size_MHz": 51.9, "highest_NQR_line_MHz": 25.9}, "V1": {"Vzz_1e21_V_per_m2": 3.8, "asymmetry": 0.92, "Vzz_axis": "at 78° to its shortest bond (to O)", "isotope": "51V", "quadrupole_coupling_size_MHz": 4.78, "highest_NQR_line_MHz": 0.93}, "V2": {"Vzz_1e21_V_per_m2": 3.79, "asymmetry": 0.53, "Vzz_axis": "at 85° to its shortest bond (to O)", "isotope": "51V", "quadrupole_coupling_size_MHz": 4.76, "highest_NQR_line_MHz": 0.991}, "O1": {"Vzz_1e21_V_per_m2": 4.25, "asymmetry": 0.29, "isotope": "17O", "quadrupole_coupling_size_MHz": 2.63, "highest_NQR_line_MHz": 0.776}, "O2": {"Vzz_1e21_V_per_m2": 4.44, "asymmetry": 0.76, "isotope": "17O", "quadrupole_coupling_size_MHz": 2.75, "highest_NQR_line_MHz": 0.757}, "O3": {"Vzz_1e21_V_per_m2": -2.39, "asymmetry": 0.55, "isotope": "17O", "quadrupole_coupling_size_MHz": 1.48, "highest_NQR_line_MHz": 0.422}, "O4": {"Vzz_1e21_V_per_m2": -2.79, "asymmetry": 0.28, "isotope": "17O", "quadrupole_coupling_size_MHz": 1.73, "highest_NQR_line_MHz": 0.511}, "O5": {"Vzz_1e21_V_per_m2": -2.26, "asymmetry": 0.54, "isotope": "17O", "quadrupole_coupling_size_MHz": 1.4, "highest_NQR_line_MHz": 0.4}, "O6": {"Vzz_1e21_V_per_m2": -2.7, "asymmetry": 0.44, "isotope": "17O", "quadrupole_coupling_size_MHz": 1.67, "highest_NQR_line_MHz": 0.485}}}, "structure": {"cell": {"a": 13.559, "c": 18.81}, "sites": [["K", "6a", 0, 0, 0], ["K", "18b", -0.0037, 0.4191, 0.0009], ["Ba", "6a", 0, 0, 0.2604], ["V", "18b", 0.0613, 0.2398, 0.1454], ["V", "18b", 0.1389, 0.4109, 0.5196], ["O", "18b", -0.004, 0.343, 0.4881], ["O", "18b", 0.0167, 0.4896, 0.2519], ["O", "18b", 0.0272, 0.1545, 0.8833], ["O", "18b", 0.1061, 0.5494, 0.3869], ["O", "18b", 0.1445, 0.0324, 0.1181], ["O", "18b", 0.1999, 0.4254, 0.9541]], "relaxed_in": "r²SCAN", "starting_structure": "a calculated one from the Materials Project"}, "ground_state": {"method": "r²SCAN", "program": "dft", "energy_above_hull_meV_per_atom": 4, "magnetic_order": "none"}, "notes_on_the_results": {"notes": ["By Löwdin's projections, V1's d orbitals hold 3.30 electrons, and dxy + dx²−y² − (dxz + dyz)/2 − dz² is +0.18, with z along the axis of Vzz; V2's d orbitals hold 3.29 electrons, and dxy + dx²−y² − (dxz + dyz)/2 − dz² is +0.19, with z along the axis of Vzz. These counts move charge from anions to cations, so they compare only between sites with like neighbours, and to about 0.03 electron. A positive imbalance makes Vzz more positive, but uneven p orbitals, which aren't counted, often outweigh it.", "Where the asymmetry is near 1, Vzz's sign and axis say little."]}, "run_times": {"this_property": ["r²SCAN single point with electric field gradients (58 atoms, 50 k-points): 30 s on 16 vCPUs (AMD EPYC).", "r²SCAN single point (58 atoms, 50 k-points): 57 s on 16 vCPUs (AMD EPYC).", "Together these used 23 vCPU-minutes."]}}